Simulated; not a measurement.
{"formula": "SrLaFeRuO6", "space_group": "Pc", "property": "infrared spectrum", "method": {"name": "r²SCAN+U (U = 2.5 eV on Fe), from the harmonic vibrations at Γ and the Born charges, with those charges from Berry phases, and with the electronic permittivity in HSE06", "program": "dft", "known_error": "In our tests of r²SCAN on 200 measured infrared and Raman lines of 41 crystals, half of the frequencies were within 1.6% and nine in ten within 7%, soft ones worst, but no intensity was compared with a measurement; none of those tests was on a magnet."}, "notes": ["In our tests HSE06's electronic permittivity was 5% below the measured one in MnO, and 7 to 25% below PBEsol+U's in four oxides.", "By symmetry, the optical modes are 28A′ + 29A″, seen in both Raman and infrared spectra.", "Only a few kinds of bond are examined in naming a mode's motion, so it may also stretch others.", "The lines are at their harmonic, transverse frequencies. Stability away from Γ wasn't calculated. Intensities are areas, averaged over directions and for a mole of the formula as it's written. A relative one has the largest as 100. Brackets give the direction of the field that is absorbed. Only the main shares of the kinetic energy are given.", "The remaining notes are on the crystal's structure and ground state.", "r²SCAN+U can choose the wrong magnetic order, or give one to a crystal that really has none."], "caution": "The crystal's structure or ground state is in some doubt; see the notes after the results.", "values": {"infrared_active_lines": 57, "strongest_line_cm-1": 560, "its_intensity_km_per_mol": 1515, "total_intensity_km_per_mol": 13297, "highest_polar_longitudinal_frequency_cm-1": 741, "lines": [{"frequency_cm-1": 87, "symmetry": "A′ (⊥ b)", "relative_intensity": 0, "raman_active": true, "kinetic_energy": "La 73%, Sr 17%"}, {"frequency_cm-1": 91, "symmetry": "A″ (∥ b)", "relative_intensity": 0, "raman_active": true, "kinetic_energy": "La 50%, Sr 37%"}, {"frequency_cm-1": 96, "symmetry": "A″ (∥ b)", "relative_intensity": 0, "raman_active": true, "kinetic_energy": "La 80%"}, {"frequency_cm-1": 117, "symmetry": "A′ (⊥ b)", "relative_intensity": 2, "raman_active": true, "kinetic_energy": "Sr 72%"}, {"frequency_cm-1": 122, "symmetry": "A″ (∥ b)", "relative_intensity": 3, "raman_active": true, "kinetic_energy": "Sr 76%"}, {"frequency_cm-1": 125, "symmetry": "A′ (⊥ b)", "relative_intensity": 5, "raman_active": true, "kinetic_energy": "O 42%, La 41%"}, {"frequency_cm-1": 134, "symmetry": "A″ (∥ b)", "relative_intensity": 4, "raman_active": true, "kinetic_energy": "O 42%, La 40%"}, {"frequency_cm-1": 137, "symmetry": "A′ (⊥ b)", "relative_intensity": 7, "raman_active": true, "kinetic_energy": "La 61%, Sr 21%"}, {"frequency_cm-1": 139, "symmetry": "A″ (∥ b)", "relative_intensity": 2, "raman_active": true, "kinetic_energy": "O 52%, La 30%, Sr 16%"}, {"frequency_cm-1": 147, "symmetry": "A″ (∥ b)", "relative_intensity": 2, "raman_active": true, "kinetic_energy": "O 42%, Ru 20%, Fe 18%"}, {"frequency_cm-1": 151, "symmetry": "A″ (∥ b)", "relative_intensity": 11, "raman_active": true, "kinetic_energy": "O 41%, Ru 29%, La 16%"}, {"frequency_cm-1": 151, "symmetry": "A′ (⊥ b)", "relative_intensity": 2, "raman_active": true, "kinetic_energy": "Ru 42%, O 24%, Sr 17%"}, {"frequency_cm-1": 157, "symmetry": "A′ (⊥ b)", "relative_intensity": 15, "raman_active": true, "kinetic_energy": "O 33%, La 26%, Ru 19%"}, {"frequency_cm-1": 159, "symmetry": "A′ (⊥ b)", "relative_intensity": 16, "raman_active": true, "kinetic_energy": "Sr 48%, Ru 21%"}, {"frequency_cm-1": 161, "symmetry": "A″ (∥ b)", "relative_intensity": 7, "raman_active": true, "kinetic_energy": "Sr 63%, O 24%"}, {"frequency_cm-1": 172, "symmetry": "A″ (∥ b)", "relative_intensity": 0, "raman_active": true, "kinetic_energy": "O 38%, Sr 38%, La 24%"}, {"frequency_cm-1": 174, "symmetry": "A′ (⊥ b)", "relative_intensity": 2, "raman_active": true, "kinetic_energy": "Sr 56%, O 31%"}, {"frequency_cm-1": 194, "symmetry": "A″ (∥ b)", "relative_intensity": 0, "raman_active": true, "kinetic_energy": "Ru 60%, Fe 30%"}, {"frequency_cm-1": 233, "symmetry": "A″ (∥ b)", "relative_intensity": 10, "raman_active": true, "kinetic_energy": "Fe 53%, O 32%"}, {"frequency_cm-1": 238, "symmetry": "A′ (⊥ b)", "relative_intensity": 21, "raman_active": true, "kinetic_energy": "O 70%, Fe 27%"}, {"frequency_cm-1": 244, "symmetry": "A′ (⊥ b)", "relative_intensity": 17, "raman_active": true, "kinetic_energy": "O 57%, Fe 33%"}, {"frequency_cm-1": 251, "symmetry": "A″ (∥ b)", "relative_intensity": 50, "raman_active": true, "kinetic_energy": "Fe 53%, O 31%"}, {"frequency_cm-1": 257, "symmetry": "A′ (⊥ b)", "relative_intensity": 39, "raman_active": true, "kinetic_energy": "O 53%, Fe 41%"}, {"frequency_cm-1": 268, "symmetry": "A′ (⊥ b)", "relative_intensity": 11, "raman_active": true, "kinetic_energy": "O 77%, Fe 17%"}, {"frequency_cm-1": 274, "symmetry": "A′ (⊥ b)", "relative_intensity": 62, "raman_active": true, "kinetic_energy": "O 52%, Fe 46%"}, {"frequency_cm-1": 274, "symmetry": "A″ (∥ b)", "relative_intensity": 0, "raman_active": true, "kinetic_energy": "O 86%"}, {"frequency_cm-1": 280, "symmetry": "A′ (⊥ b)", "relative_intensity": 11, "raman_active": true, "kinetic_energy": "O 88%"}, {"frequency_cm-1": 282, "symmetry": "A″ (∥ b)", "relative_intensity": 25, "raman_active": true, "kinetic_energy": "O 47%, Fe 46%"}, {"frequency_cm-1": 294, "symmetry": "A″ (∥ b)", "relative_intensity": 4, "raman_active": true, "kinetic_energy": "O 65%, Fe 21%"}, {"frequency_cm-1": 300, "symmetry": "A′ (⊥ b)", "relative_intensity": 6, "raman_active": true, "kinetic_energy": "O 82%"}, {"frequency_cm-1": 306, "symmetry": "A′ (⊥ b)", "relative_intensity": 2, "raman_active": true, "kinetic_energy": "O 61%, Fe 21%, Ru 17%"}, {"frequency_cm-1": 306, "symmetry": "A″ (∥ b)", "relative_intensity": 0, "raman_active": true, "kinetic_energy": "O 91%"}, {"frequency_cm-1": 315, "symmetry": "A″ (∥ b)", "relative_intensity": 8, "raman_active": true, "kinetic_energy": "O 93%"}, {"frequency_cm-1": 319, "symmetry": "A″ (∥ b)", "relative_intensity": 12, "raman_active": true, "kinetic_energy": "O 77%, Ru 18%"}, {"frequency_cm-1": 340, "symmetry": "A″ (∥ b)", "relative_intensity": 26, "raman_active": true, "kinetic_energy": "O 66%, Ru 27%"}, {"frequency_cm-1": 343, "symmetry": "A′ (⊥ b)", "relative_intensity": 25, "raman_active": true, "kinetic_energy": "O 55%, Ru 28%"}, {"frequency_cm-1": 361, "symmetry": "A′ (⊥ b)", "relative_intensity": 44, "raman_active": true, "kinetic_energy": "O 71%, Ru 27%"}, {"frequency_cm-1": 366, "symmetry": "A′ (⊥ b)", "relative_intensity": 39, "raman_active": true, "kinetic_energy": "O 75%, Ru 22%"}, {"frequency_cm-1": 368, "symmetry": "A″ (∥ b)", "relative_intensity": 1, "raman_active": true, "kinetic_energy": "O 97%"}, {"frequency_cm-1": 375, "symmetry": "A′ (⊥ b)", "relative_intensity": 16, "raman_active": true, "kinetic_energy": "O 83%"}, {"frequency_cm-1": 384, "symmetry": "A″ (∥ b)", "relative_intensity": 0, "raman_active": true, "kinetic_energy": "O 77%, Ru 16%"}, {"frequency_cm-1": 393, "symmetry": "A′ (⊥ b)", "relative_intensity": 3, "raman_active": true, "kinetic_energy": "O 97%"}, {"frequency_cm-1": 396, "symmetry": "A′ (⊥ b)", "relative_intensity": 1, "raman_active": true, "kinetic_energy": "O 99%"}, {"frequency_cm-1": 427, "symmetry": "A″ (∥ b)", "relative_intensity": 4, "raman_active": true, "kinetic_energy": "O 89%"}, {"frequency_cm-1": 444, "symmetry": "A″ (∥ b)", "relative_intensity": 1, "raman_active": true, "kinetic_energy": "O 96%"}, {"frequency_cm-1": 513, "symmetry": "A′ (⊥ b)", "relative_intensity": 16, "raman_active": true, "kinetic_energy": "O 98%", "motion": "stretches Ru–O and Fe–O"}, {"frequency_cm-1": 521, "symmetry": "A″ (∥ b)", "relative_intensity": 16, "raman_active": true, "kinetic_energy": "O 99%", "motion": "stretches Ru–O and Fe–O"}, {"frequency_cm-1": 532, "symmetry": "A′ (⊥ b)", "relative_intensity": 50, "raman_active": true, "kinetic_energy": "O 92%", "motion": "stretches Ru–O and Fe–O"}, {"frequency_cm-1": 543, "symmetry": "A″ (∥ b)", "relative_intensity": 33, "raman_active": true, "kinetic_energy": "O 89%", "motion": "stretches Ru–O and Fe–O"}, {"frequency_cm-1": 550, "symmetry": "A″ (∥ b)", "relative_intensity": 66, "raman_active": true, "kinetic_energy": "O 90%", "motion": "stretches Ru–O"}, {"frequency_cm-1": 551, "symmetry": "A′ (⊥ b)", "relative_intensity": 42, "raman_active": true, "kinetic_energy": "O 91%", "motion": "stretches Ru–O and Fe–O"}, {"frequency_cm-1": 557, "symmetry": "A″ (∥ b)", "relative_intensity": 0, "raman_active": true, "kinetic_energy": "O 90%", "motion": "stretches Ru–O"}, {"frequency_cm-1": 560, "symmetry": "A′ (⊥ b)", "relative_intensity": 100, "raman_active": true, "kinetic_energy": "O 94%", "motion": "stretches Ru–O and Fe–O"}, {"frequency_cm-1": 570, "symmetry": "A′ (⊥ b)", "relative_intensity": 7, "raman_active": true, "kinetic_energy": "O 99%", "motion": "stretches Ru–O and Fe–O"}, {"frequency_cm-1": 586, "symmetry": "A″ (∥ b)", "relative_intensity": 25, "raman_active": true, "kinetic_energy": "O 100%", "motion": "stretches Ru–O and Fe–O"}, {"frequency_cm-1": 682, "symmetry": "A″ (∥ b)", "relative_intensity": 4, "raman_active": true, "kinetic_energy": "O 100%", "motion": "stretches Ru–O and Fe–O"}, {"frequency_cm-1": 700, "symmetry": "A′ (⊥ b)", "relative_intensity": 0, "raman_active": true, "kinetic_energy": "O 100%", "motion": "stretches Ru–O and Fe–O"}]}, "structure": {"cell": {"a": 5.558, "b": 5.549, "c": 9.713, "beta": 125.36}, "sites": [["Sr", "2a", 0, 0.2252, 0], ["La", "2a", 0.4952, 0.2844, 0.5031], ["Fe", "2a", 0.7474, 0.244, 0.2502], ["Ru", "2a", 0.2458, 0.2495, 0.7506], ["O", "2a", 0.001, 0.4752, 0.7826], ["O", "2a", 0.0768, 0.0311, 0.2863], ["O", "2a", 0.4352, 0.477, 0.2214], ["O", "2a", 0.4986, 0.0376, 0.7125], ["O", "2a", 0.5541, 0.262, 1.002], ["O", "2a", 0.927, 0.2425, 0.4993]], "relaxed_in": "r²SCAN+U (U = 2.5 eV on Fe)", "starting_structure": "a calculated one from the Materials Project"}, "ground_state": {"method": "r²SCAN+U", "program": "dft", "energy_above_hull_meV_per_atom": 8, "magnetic_order": "antiferromagnetic"}, "notes_on_the_results": {"notes": ["The Born charges, as means over directions and each element's atoms, are 2.60 for Sr, 4.27 for La, 5.42 for Fe, 4.23 for Ru and −2.75 for O. A line's dipole needn't follow from the mean Born charges, since their principal values run from 2.94 to 6.17 for Ru and from −5.77 to −1.20 for O.", "The remaining notes are on the crystal's structure and ground state.", "Against the structure on which the magnetic orders were first compared, the lowest one's relaxation shifts atoms by up to 0.05 Å.", "The crystal has moments on Ru, which has no U, and in our tests on such compounds the gap in r²SCAN+U was typically a third of HSE06's.", "The ground state leaves out spin–orbit coupling, which is strong on Ru, and can change or remove the moments, and with them the order and any gap."]}, "run_times": {"this_property": ["r²SCAN+U finite-difference Γ-point phonons with their ground state (40 atoms, 90 k-points, spin-polarised): 67 min on 16 vCPUs (AMD EPYC).", "r²SCAN+U single point with Berry-phase polarisation, 61 runs (40 atoms, 140 k-points, spin-polarised): 75 s to 13 min each on 16 vCPUs, summing to 2.9 h.", "HSE06 single point (40 atoms, 16 k-points, spin-polarised): 18 min on 16 vCPUs (AMD EPYC).", "HSE06 DFPT permittivity and Born charges with their ground state (40 atoms, 16 k-points, further k-points of its own for the field's response, spin-polarised): 29 min on 32 vCPUs (Intel Xeon).", "Together these used 84 vCPU-hours."]}}